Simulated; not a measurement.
{"film": "amorphous In–Ga–Zn oxide (In:Ga:Zn = 1:3:2)", "defect": "one added H", "method": "Plane-wave PAW DFT in VASP 6.6.1, with the potentials In_d, Ga_d_GW, Zn, O and H, at 450 eV, in a periodic amorphous cell of about 72 metal atoms, made self-consistent at the one k-point (¼, ¼, ¼). Each run begins with a rough one in PBEsol, which in a charged cell gives a BRMIX warning, as it starts from neutral atoms. Every run is a single point at a structure that r²SCAN relaxed in our DFT code, in a cell that a learned potential had quenched. A defect's structure is a minimum from a search about one site. It needn't be the lowest there, nor its charge the stable one. The cell has one defect for about 100 O, and a uniform background cancels any charge. Its O are matched to the perfect film's by the least movement, which also names any vacant site, and a distance from the defect is from the nearest of that site and its H. r²SCAN and LAK are meta-GGAs, and HSE06 is a screened hybrid. A hyperfine coupling, as ESR or ENDOR sees it, is between the cell's one unpaired electron and a nucleus, with the atoms at rest, scalar relativity and no spin–orbit coupling. It has an isotropic (Fermi contact) part and a dipolar one, and its principal values include both. The core's polarisation is included for O, and left out for the metals. The nuclear g-factors are 5.586 for ¹H, −0.758 for ¹⁷O, 1.231 for ¹¹⁵In, 1.344 for ⁶⁹Ga and 0.350 for ⁶⁷Zn, from PySCF's table. An atom's spin is that within its own sphere, so the atoms' spins add up to less than one, and H's small sphere holds only about 37% of a neutral H atom's. The spread is the share of the atoms over which the spin lies, by the participation ratio of their spins' sizes. The pattern's standard deviation is that in field of all the ESR lines together, resolved splittings included, from the couplings of all the cell's In, Ga and H, taken as those isotopes, over all directions, at a g of 2 and in a much greater field. It isn't one line's width, and where one nucleus gives most of it, ESR may see separate lines. In, Ga and Zn count as bonded to O within 2.65, 2.35 and 2.5 Å, and to H within 2.45, 2.2 and 2.25, and H to O within 1.3.", "film's_making": "The film is modelled by 8 cubic, periodic and stoichiometric cells of 168 atoms, with no surface and no hydrogen of their own. A learned potential cooled each from a melt, at 10 K/ps from 1,900 to 700 K, at no pressure. r²SCAN relaxed the cells to zero pressure, though a cube keeps a shear stress of about 1 GPa, and aged them: it put a vacancy (neutral, and +2) or a proton at each O, or a hydride beside each metal atom, relaxed, undid that and relaxed again, and kept any form that was over 0.04 eV lower with no O–O or metal–metal bond. A wider search can still find lower ones. A sputtered or ALD film isn't made so, and its structure may differ.", "known_errors": "Such a form is almost never the stable one, and many sites have none. Of about 2,100, 99% lay over the mean of the two neighbouring charges in HSE06, and a neutral H atom by 1.7 to 3.2 eV. In eight small radicals in r²SCAN, each element's largest principal values were on average within 3% of those of PySCF with all electrons. In another, whose spin lies in a p orbital of O, r²SCAN's isotropic part there was 50% too large, and HSE06's 4%. At a Zn with spin in its d shell, the core's term that is left out can exceed the isotropic coupling. In six defects' cells in r²SCAN, four k-points moved the largest isotropic coupling by at most 3%, though in three the gap closed, so a larger cell, which wasn't tried, might not hold the electron so. LAK's and HSE06's values are at r²SCAN's structure, and would differ at their own. No second code has repeated a film.", "lab_check": "Against the largest principal values at ten nuclei, of interstitial Zn in ZnSe, H in CaF₂, muonium in MgO and the radicals ZnH, GaO and InO, HSE06's median miss was 5%, with eight within 30%, which passes our bars of 15% and three quarters. r²SCAN's was 5%, and LAK's 6%. But the only Ga and In among them, in GaO and InO, were 46 and 68% too small in HSE06, 30 and 44% in r²SCAN, and 10 and 12% in LAK. We found no measured coupling of a vacancy, or in a film.", "series": "Hyperfine couplings: added H atoms in amorphous In–Ga–Zn oxide (In:Ga:Zn = 1:3:2)", "cell": {"name": "cell 3, site 119", "atoms_with_no_defect": "In12 Ga36 Zn24 O96", "side_Å": 12.78, "film's_density_g/cm³": 5.48}, "charge": "0", "hydrogen_is": "H on metal", "electrons": "one fewer than O²⁻, OH⁻, H⁻ and H₂ need, as with a neutral H atom or a hole on O", "energy_over_the_mean_of_the_two_neighbouring_charges'_forms_(at_−1,_the_one_that_was_searched_as_H⁻_on_metal)_in_HSE06_in_dft,_which_is_positive_if_this_form_is_never_the_stable_one_eV": 2.17, "spin's_spread": {"r²SCAN": 0.047, "LAK": 0.049, "HSE06": 0.041}, "atom_with_the_most_spin_in_its_sphere": {"r²SCAN": "H 168", "LAK": "H 168", "HSE06": "H 168"}, "nuclei,_which_are_any_H_and_the_atoms_with_the_most_spin_or_contact_density": [{"nucleus": "¹H of atom 168", "neighbours_(and_how_many_O_each_metal_has)": "Zn at 1.71 Å (4 O), Zn at 1.86 Å (3 O); nearest O at 2.41 and 2.43 Å", "spin_in_s,_p_and_d": {"r²SCAN": "0.206 0.001 0.000", "LAK": "0.206 0.001 0.000", "HSE06": "0.239 0.000 0.000"}, "isotropic_coupling_MHz": {"r²SCAN": 801, "LAK": 793, "HSE06": 911}, "principal_values_MHz": {"r²SCAN": [799, 801, 803], "LAK": [791, 793, 795], "HSE06": [909, 911, 914]}}, {"nucleus": "¹⁷O of atom 128", "neighbours_(and_how_many_O_each_metal_has)": "Ga at 1.83 Å (4 O), Zn at 1.98 Å (4 O), Zn at 2.15 Å (4 O)", "from_the_defect_Å": 2.41, "in_the_perfect_film": "Ga at 1.82 Å (4 O), Zn at 1.95 Å (4 O), Zn at 2.05 Å (4 O)", "moved_from_there_Å": 0.31, "spin_in_s,_p_and_d": {"r²SCAN": "0.005 0.095 0.000", "LAK": "0.005 0.098 0.000", "HSE06": "0.006 0.096 0.000"}, "isotropic_coupling_MHz": {"r²SCAN": -42.7, "LAK": -46.1, "HSE06": -41.2}, "principal_values_MHz": {"r²SCAN": [-24.5, -24.7, -78.9], "LAK": [-28.4, -28.8, -81.1], "HSE06": [-22.5, -22.7, -78.6]}}, {"nucleus": "¹⁷O of atom 135", "neighbours_(and_how_many_O_each_metal_has)": "Ga at 1.86 Å (4 O), Zn at 1.89 Å (3 O), Ga at 1.99 Å (5 O)", "from_the_defect_Å": 2.43, "in_the_perfect_film": "Ga at 1.84 Å (4 O), Zn at 1.88 Å (3 O), Ga at 1.97 Å (5 O)", "moved_from_there_Å": 0.14, "spin_in_s,_p_and_d": {"r²SCAN": "0.003 0.088 0.000", "LAK": "0.003 0.090 0.000", "HSE06": "0.003 0.083 0.000"}, "isotropic_coupling_MHz": {"r²SCAN": -22.5, "HSE06": -20.0}, "principal_values_MHz": {"r²SCAN": [-5.2, -5.4, -57.0], "LAK": [-9.7, -10.0, -59.9], "HSE06": [-3.4, -3.6, -52.9]}}, {"nucleus": "⁶⁷Zn of atom 57", "neighbours": "O at 1.91, 1.99, 2.04 and 2.15 Å; H at 1.71 Å; nearest metal Ga at 2.98 Å", "from_the_defect_Å": 1.71, "in_the_perfect_film": "O at 1.94, 1.96, 2.01 and 2.05 Å; nearest metal Ga at 3.01 Å", "moved_from_there_Å": 0.09, "spin_in_s,_p_and_d": {"r²SCAN": "0.000 0.003 0.079", "LAK": "-0.001 0.001 0.086", "HSE06": "0.000 0.006 0.067"}, "isotropic_coupling_MHz": {"r²SCAN": -2.9, "LAK": -4.8, "HSE06": -2.0}, "principal_values_MHz": {"r²SCAN": [-11.1, -15.7, 18.2], "LAK": [-13.5, 17.6, -18.6], "HSE06": [-10.1, -13.9, 18.2]}}, {"nucleus": "⁶⁷Zn of atom 69", "neighbours": "O at 1.89, 1.89 and 1.93 Å; H at 1.86 Å; nearest metal Zn at 2.86 Å", "from_the_defect_Å": 1.86, "in_the_perfect_film": "O at 1.88, 1.88 and 1.92 Å; nearest metal Zn at 2.88 Å", "moved_from_there_Å": 0.15, "spin_in_s,_p_and_d": {"r²SCAN": "-0.008 0.006 0.042", "LAK": "-0.008 0.005 0.043", "HSE06": "-0.009 0.007 0.036"}, "isotropic_coupling_MHz": {"r²SCAN": -37.4, "LAK": -36.6, "HSE06": -40.8}, "principal_values_MHz": {"r²SCAN": [-27.3, -37.0, -47.8], "LAK": [-26.4, -36.1, -47.4], "HSE06": [-30.3, -41.6, -50.5]}}, {"nucleus": "¹¹⁵In of atom 7", "neighbours": "O at 2.10, 2.14, 2.14, 2.23, 2.24 and 2.45 Å; nearest metal Ga at 3.09 Å", "from_the_defect_Å": 2.8, "in_the_perfect_film": "O at 2.10, 2.14, 2.15, 2.22, 2.24 and 2.40 Å; nearest metal Ga at 3.07 Å", "moved_from_there_Å": 0.02, "spin_in_s,_p_and_d": {"r²SCAN": "-0.001 -0.001 0.000", "LAK": "-0.001 -0.002 0.000", "HSE06": "-0.001 -0.002 0.000"}, "isotropic_coupling_MHz": {"r²SCAN": -19.8, "LAK": -23.8, "HSE06": -24.8}, "principal_values_MHz": {"r²SCAN": [-19.2, -19.9, -20.3], "LAK": [-23.1, -23.9, -24.4], "HSE06": [-24.1, -24.9, -25.4]}}, {"nucleus": "⁶⁹Ga of atom 44", "neighbours": "O at 1.83, 1.83, 1.85 and 1.90 Å; nearest metal Ga at 2.98 Å", "from_the_defect_Å": 3.55, "in_the_perfect_film": "O at 1.82, 1.83, 1.85 and 1.91 Å; nearest metal Ga at 2.93 Å", "moved_from_there_Å": 0.09, "spin_in_s,_p_and_d": {"r²SCAN": "-0.001 0.000 0.002", "LAK": "-0.001 -0.001 0.002", "HSE06": "-0.001 0.000 0.001"}, "isotropic_coupling_MHz": {"r²SCAN": -14.8, "LAK": -21.1, "HSE06": -13.9}, "principal_values_MHz": {"r²SCAN": [-13.0, -15.1, -16.3], "LAK": [-19.3, -21.5, -22.4], "HSE06": [-12.1, -14.4, -15.2]}}, {"nucleus": "¹¹⁵In of atom 3", "neighbours": "O at 2.11, 2.18, 2.18, 2.22, 2.23 and 2.26 Å; nearest metal Ga at 3.06 Å", "from_the_defect_Å": 4.13, "in_the_perfect_film": "O at 2.12, 2.19, 2.19, 2.22, 2.24 and 2.25 Å; nearest metal Ga at 3.05 Å", "moved_from_there_Å": 0.04, "spin_in_s,_p_and_d": {"r²SCAN": "-0.001 0.000 0.001", "LAK": "-0.001 0.000 0.001", "HSE06": "-0.001 0.000 0.001"}, "isotropic_coupling_MHz": {"r²SCAN": -18.9, "LAK": -20.0, "HSE06": -18.8}, "principal_values_MHz": {"r²SCAN": [-17.5, -19.6, -19.7], "LAK": [-18.7, -20.5, -20.7], "HSE06": [-17.3, -19.4, -19.7]}}], "ESR_pattern's_standard_deviation_mT": {"whole": {"r²SCAN": 14.6, "LAK": 14.6, "HSE06": 16.6}, "without_the_nucleus_that_adds_most": {"r²SCAN": 3.2, "LAK": 3.6, "HSE06": 3.4}}, "run_times": ["r²SCAN single point with spin, and hyperfine couplings, in VASP (169 atoms): 1,847 s on 16 vCPUs (Intel Xeon).", "LAK single point with spin, and hyperfine couplings, in VASP (169 atoms): 1,375 s on 16 vCPUs (Intel Xeon).", "HSE06 single point with spin, and hyperfine couplings, in VASP (169 atoms): 3,657 s on 32 vCPUs (Intel Xeon)."]}